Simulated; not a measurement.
{"formula": "CsNi2S3", "space_group": "P-3m1", "property": "relaxed structure and formation energy", "method": {"name": "r²SCAN", "program": "dft", "known_error": "On compounds other than oxides and halides in our tests, it missed measured formation enthalpies by 0.06 eV per atom and volumes by 1.6% on average. Its competing phases and elements may have used any of our builds. Put on one zero, their energies agreed within 0.13 meV per atom in nine of ten, but about one magnetic run in fifty ended in another state."}, "notes": ["A learned potential took the relaxation's first steps, and DFT finished it. No distortion of lower symmetry was looked for, except any that an order of spins or orbitals brings, so the crystal may be unstable against one.", "The hull is built from a list of measured and predicted phases of these elements, in the same method. Most of those were relaxed by a learned potential and then loosely by DFT, which in a few left the potential's cell as it was.", "In our tests the cohesive energies of 22 transition metals missed by 0.4 eV per atom on average, and a compound carries its elements' errors in proportion.", "A label such as Ni1 counts that element's sites, in the structure's order.", "The formation energy is relative to bcc Cs, ferromagnetic fcc Ni and orthorhombic S₈."], "values": {"formation_energy_eV_per_atom": -0.766, "energy_above_hull_meV_per_atom": 17, "cohesive_energy_eV_per_atom": 3.91, "band_gap_eV": 0.78, "gap_is_direct": false, "least_direct_gap_eV": 0.81, "density_g_per_cm3": 4.17, "volume_Å3_per_atom": 22.99, "magnetic_order": "none", "dimensions_of_bonding": 3, "is_polar": false, "nearest_neighbours_Å": {"Ni–S": 2.2, "Cs–Ni": 3.5}, "neighbours": {"Cs": "3 Ni at 3.50 Å, 9 S (3 at 3.67 and 6 at 3.79 Å) and 3 Cs at 4.07 Å [3 more S at 4.46 Å]", "Ni1": "6 S at 2.26 Å [NiS₆ octahedron, angles 82 to 98°]", "Ni2": "4 S at 2.20 Å, 6 Ni at 3.32 Å and 2 Cs at 3.50 Å", "S": "3 Ni (2 at 2.20 and 1 at 2.26 Å) and 3 Cs (1 at 3.67 and 2 at 3.79 Å)"}, "lowest_mixture_of_other_formulas": [{"formula": "Cs2Ni3S4", "space_group": "P6_3/mmc", "share_of_atoms": 0.75, "formation_energy_eV_per_atom": -0.901, "structure_is_from": "the Materials Project"}, {"formula": "NiS2", "space_group": "Pa-3", "share_of_atoms": 0.25, "formation_energy_eV_per_atom": -0.429, "structure_is_from": "the Materials Project"}], "energy_above_that_mixture_meV_per_atom": 17}, "structure": {"cell": {"a": 6.648, "c": 7.209}, "sites": [["Cs", "2d", "1/3", "2/3", 0.4067], ["Ni", "1a", 0, 0, 0], ["Ni", "3e", 0.5, 0, 0], ["S", "6i", 0.1712, 0.8288, 0.8454]], "relaxed_in": "r²SCAN", "before_relaxation": {"source": "a calculated one from the Alexandria database", "space_group": "P-3m1", "cell": {"a": 6.744, "c": 7.198}, "sites": [["Cs", "2d", "1/3", "2/3", 0.4075], ["Ni", "1a", 0, 0, 0], ["Ni", "3e", 0.5, 0, 0], ["S", "6i", 0.1718, 0.8282, 0.8488]]}}, "notes_on_the_results": {"notes": ["Through its 6 S, Ni1 shares edges with 6 Ni. Through its 4 S, Ni2 shares edges with 2 Ni, and corners with 4 Ni (Ni–S–Ni 98°). That count leaves out Cs.", "Learned potentials relaxed some other structures of this formula and put them higher, and DFT didn't calculate them. The nearest is in space group Cmcm, and is estimated to lie about 110 meV per atom higher.", "The relaxed crystal is itself among the listed phases, one from Alexandria.", "No lower state came from starting with parallel spins.", "The band gap is indirect, from A to M. The least direct gap lies at M.", "At its size, the gap in r²SCAN is typically 20 to 40% too narrow, by our tests, and can be under half the real one."]}, "run_times": {"relaxation_and_ground_state": ["The learned potential PET-OMat, first guess at the structure, which DFT may not use (12 atoms): 11 s on 4 vCPUs (AMD EPYC).", "r²SCAN single point, 4 runs (12 atoms): from 9 s (4×4×4 k-mesh, light settings) to 18 s (48 k-points, spin-polarised) on 4 vCPUs (Intel Xeon), summing to 59 s.", "r²SCAN relaxation (12 atoms, 100 k-points, 4 steps): 8 s on 16 vCPUs (Intel Xeon).", "r²SCAN single point with band energies (12 atoms, 5×5×5 k-mesh, bands at 74 k-points): 10 s on 16 vCPUs (Intel Xeon).", "r²SCAN single point with band energies, 2 runs (12 atoms, 5×5×5 k-mesh): 15 s (bands at 11 k-points) and 21 s (bands at 30 k-points) on 4 vCPUs (Intel Xeon).", "Together these used 12 vCPU-minutes."]}}